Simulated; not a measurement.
{"formula": "KSrTiF6", "space_group": "Imma", "property": "effective masses", "method": {"name": "r²SCAN+U without spin–orbit coupling or phonons, as the bare bands' conductivity masses, averaged over each edge's carriers at 300 K", "program": "The DFT code and BoltzTraP2 26.3.1"}, "notes": ["A carrier's mass is the harmonic mean over directions.", "The distance to the next band is the least at one k-point, among the states within 0.1 eV of the edge.", "A density-of-states mass is that of one band with both spins which would hold as many carriers.", "The moments are held in their order, which a real crystal may have lost at 300 K. Another order, even of nearly the same energy, can halve or double a heavy mass.", "Values are capped at 50 mₑ. A heavier mass is only rough, and the interpolation's noise can make it far too light.", "These masses can depend strongly on the U, and with the same U two codes differed by a quarter in one of our tests. Real carriers in such a crystal may hop as small polarons, which are left out.", "Coordinates of k are in the reciprocal axes of the conventional cell.", "The remaining notes are on the crystal's structure and ground state.", "In our tests on five chlorides and bromides, the gap in r²SCAN with a U was up to 1.5 eV too narrow. We have tested no fluoride, whose gap may be several eV too narrow.", "r²SCAN+U can choose the wrong magnetic order, or give one to a crystal that really has none.", "A U can give moments to a compound with one d electron that really has none, as it does the metal SrVO₃, and VO₂, whose ions really pair."], "caution": "Some of these results are doubtful; see the notes after them.", "values": {"electron_mass_mₑ": 13, "electron_masses_by_direction_mₑ": {"along a": 4.5, "along c": "over 50", "along b": "over 50"}, "electron_density_of_states_mass_mₑ": 12, "effective_density_of_conduction_states_at_300_K_per_cm3": 9.9e+20, "conduction_bottom_at": "zone-boundary point k = (0, 0, 1)", "distance_to_the_next_conduction_band_of_its_spin_eV": 0.09, "distance_to_the_conduction_bottom_of_the_other_spin_eV": 0.61, "hole_mass_mₑ": "over 50", "hole_masses_by_direction_mₑ": {"along a": 43, "along b": "over 50", "along c": "over 50"}, "hole_density_of_states_mass_mₑ": 23, "effective_density_of_valence_states_at_300_K_per_cm3": 2.7e+21, "valence_top_at": "zone-boundary point k = (0.5, 0, 0.5)", "distance_to_the_next_valence_band_of_its_spin_eV": 0.0, "distance_to_the_valence_top_of_the_other_spin_eV": "over 3"}, "structure": {"cell": {"a": 7.473, "b": 7.796, "c": 10.184}, "sites": [["K", "4e", 0, 0.25, 0.5964], ["Sr", "4a", 0, 0, 0], ["Ti", "4c", 0.25, 0.25, 0.25], ["F", "4e", 0, 0.25, 0.1705], ["F", "4e", 0, 0.25, 0.8681], ["F", "16j", 0.2102, 0.0703, 0.3787]], "relaxed_in": "r²SCAN+U (U = 1.4 eV on Ti)", "starting_structure": "a calculated one from the Alexandria database"}, "ground_state": {"method": "r²SCAN+U", "program": "dft", "energy_above_hull_meV_per_atom": 68, "magnetic_order": "ferromagnetic", "kind_of_order_is_decided_in_this_method": false}, "notes_on_the_results": {"notes": ["Electrons, whose edge lies at the zone-boundary point k = (0, 0, 1): 4.47 mₑ along a, 680 along c and 1000 along b, with a harmonic mean of 13.3. Their density-of-states mass, that of one band with both spins which would hold as many carriers as all their valleys do, is 11.6 mₑ. At the edge's own wavevector, the next band of its spin lies 0.27 eV higher. Among the states within 0.1 eV of the edge, that vertical distance falls to about 0.09 eV. The other spin's edge lies about 0.61 eV higher.", "Holes, whose edge lies at the zone-boundary point k = (0.5, 0, 0.5): 42.6 mₑ along a, 170 along b and 180 along c, with a harmonic mean of 86. Their density-of-states mass, that of one band with both spins which would hold as many carriers as all their valleys do, is 22.6 mₑ. At the edge's own wavevector, the next band of its spin lies 0.04 eV lower. Among the states within 0.1 eV of the edge, that vertical distance falls to zero. The other spin's edge lies about 3.78 eV lower.", "The remaining notes are on the crystal's structure and ground state.", "The magnetic order is undecided, since the lowest states are too close to rank with confidence."], "on_the_method": {"known_error": "We have no test on magnets or on bands as narrow as its electrons' and holes', whose masses depend strongly on the functional and the U, and whose real carriers often hop as small polarons."}}, "run_times": {"this_property": ["r²SCAN+U single point with band energies, 5 runs (18 atoms, 128 k-points, spin-polarised): from 23 s (bands at 38 k-points) to 73 s (bands at 320 k-points) on 16 vCPUs (Intel Xeon), summing to 4.2 min.", "BoltzTraP2, band interpolation and Boltzmann transport (18 atoms, 6 bands, 362 irreducible k-points): 4 s on 4 vCPUs (AMD EPYC).", "Together these used 67 vCPU-minutes."]}}